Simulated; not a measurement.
{"formula": "YZr2As3", "space_group": "Immm", "property": "electric field gradients and quadrupole couplings", "method": {"name": "r²SCAN", "program": "dft", "known_error": "In our tests on 74 crystals, 83 quadrupole couplings of various elements lay typically 10% from the measured ones, and within 25% four times in five, though small ones can be far off."}, "notes": ["The gradients are for atoms at rest. Vzz is the tensor's principal value of largest size. A coupling is the size of eQVzz/h, for the isotope's tabulated quadrupole moment Q (Stone, IAEA, INDC(NDS)-0833, 2021). A site's number counts its element's sites in the structure's order."], "caution": "Some of these results are doubtful; see the notes after them.", "structure": {"cell": {"a": 3.936, "b": 5.572, "c": 11.789}, "sites": [["Y", "2a", 0, 0, 0], ["Zr", "4i", 0, 0, 0.3378], ["As", "2d", 0.5, 0, 0.5], ["As", "4j", 0.5, 0, 0.174]], "relaxed_in": "r²SCAN", "starting_structure": "a calculated one from the Alexandria database"}, "values": {"sites": {"Y": {"Vzz_1e21_V_per_m2": -2.51, "asymmetry": 0.35}, "Zr": {"Vzz_1e21_V_per_m2": 1.57, "asymmetry": 0.52, "isotope": "91Zr", "quadrupole_coupling_size_MHz": 6.66, "highest_NQR_line_MHz": 1.91}, "As1": {"Vzz_1e21_V_per_m2": -2.87, "asymmetry": 0.02, "Vzz_axis": "along b (towards a neighbouring Y)", "isotope": "75As", "quadrupole_coupling_size_MHz": 21.6, "highest_NQR_line_MHz": 10.8}, "As2": {"Vzz_1e21_V_per_m2": 1.94, "asymmetry": 0.12, "Vzz_axis": "along b (towards a neighbouring Zr)", "isotope": "75As", "quadrupole_coupling_size_MHz": 14.6, "highest_NQR_line_MHz": 7.31}}}, "ground_state": {"method": "r²SCAN", "program": "dft", "energy_above_hull_meV_per_atom": 52, "magnetic_order": "none"}, "notes_on_the_results": {"notes": ["By Löwdin's projections, As1's p orbital along the axis of Vzz holds 1.34 electrons, and the two across it 1.31 each on average; As2's p orbital along the axis of Vzz holds 1.32 electrons, and the two across it 1.33 each on average. These counts move charge from anions to cations, so they compare only between sites with like neighbours, and to about 0.03 electron. In our tests an imbalance of under 0.2 electron followed the gradient poorly.", "At Y and Zr, a coarser mesh of k-points may change the gradient by up to a quarter, or by 0.04 × 10²¹ V/m² where it is small."]}, "run_times": {"this_property": ["r²SCAN single point with electric field gradients, 2 runs (6 atoms): 11 s (1,536 k-points) and 16 s (3,000 k-points) on 16 vCPUs (AMD EPYC).", "r²SCAN single point (6 atoms, 648 k-points): 20 s on 4 vCPUs (AMD EPYC).", "Together these used 8.5 vCPU-minutes."]}}